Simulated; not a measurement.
{"formula": "VO2F", "space_group": "P3_1", "property": "spin–orbit splittings at the band edges", "method": {"name": "r²SCAN with spin–orbit coupling", "program": "dft", "known_error": "In our tests on 11 semiconductors with no atom heavier than tellurium, r²SCAN's split-off energies were typically 5% under the measured ones (in Carrier and Wei, arXiv:cond-mat/0403409), while its gaps are usually too narrow, and its spin splittings have had only one test against measurement (Sakano et al., arXiv:1205.3005)."}, "notes": ["The bands, and so the gap, were made self-consistent with spin–orbit coupling, with no atom moved.", "Coordinates of k are in the reciprocal axes of the conventional cell.", "The remaining notes are on the crystal's structure and ground state.", "In our tests on thirteen oxides of pentavalent V, the gap in r²SCAN was from 13% narrower than the measured one to 30% wider, and more often wider."], "values": {"r²SCAN_gap_without_the_coupling_eV": 2.39, "r²SCAN_gap_with_the_coupling_eV": 2.38, "valence_top_at": "Γ", "conduction_bottom_at": "near k = (0, 0, 0.17)", "valence_spin_splitting_meV": 0, "valence_spin_splitting_coefficient_α_eV_Å": "under 0.05", "conduction_spin_splitting_meV": 14, "conduction_spin_splitting_coefficient_α_eV_Å": 0.28}, "structure": {"cell": {"a": 5.155, "c": 12.752}, "sites": [["V", "3a", 0.0075, 0.3829, 0], ["V", "3a", 0.0279, 0.2927, 0.5003], ["O", "3a", 0.0132, 0.7699, 0.2556], ["O", "3a", 0.0939, 0.0879, 0.0899], ["O", "3a", 0.2334, 0.654, 0.0848], ["O", "3a", 0.4457, 0.3372, 0.2544], ["F", "3a", 0.0939, 0.6848, 0.585], ["F", "3a", 0.5584, 0.3276, 0.7543]], "relaxed_in": "r²SCAN", "starting_structure": "a calculated one from the Materials Project"}, "ground_state": {"method": "r²SCAN", "program": "dft", "energy_above_hull_meV_per_atom": 16, "magnetic_order": "none"}, "notes_on_the_results": {"notes": ["Without the coupling, neither edge is a threefold level that lies clear of the other bands, so no split-off energy is given.", "Spins at the valence edge: the band's two branches lie within 1 meV of each other. Near Γ they have no splitting that is linear in k, or one with a coefficient under 0.05 eV Å. The fit gives about 0.008, which is too small to be resolved here.", "Spins at the conduction edge: the band's two branches lie 14 meV apart. The edge lies 0.082 Å⁻¹ from Γ, where time reversal makes them meet, and 13 meV lower than the band there. Near Γ they part by 2αk, with a linear coefficient α of 0.28 eV Å along [0 0 1] and next to nothing across it. The spins keep mostly to one axis, along [0 0 1]. Their component along it makes up 100% of their squared length, with each direction of k weighted by its splitting squared. Rashba's pattern makes up 0% of the spins' squared length, with the same weights.", "The remaining notes are on the crystal's structure and ground state.", "Another structure of this formula, one from the Materials Project in space group Cc, lies 12 meV per atom below the crystal."]}, "run_times": {"this_property": ["r²SCAN+SOC single point with band energies (24 atoms, 50 k-points, with a search for the band edges over many further k-points): 62 s on 16 vCPUs (Intel Xeon)."]}}